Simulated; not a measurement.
{"formula": "NaCaMn3Si5O14(OH)", "space_group": "P-1", "property": "band gap and magnetic moments under pressure", "method": {"name": "r²SCAN+U (U = 1.7 eV on Mn), from cells of slightly less and more volume with the shape and atoms relaxed, at 0 K", "program": "dft", "known_error": "In our tests of r²SCAN on nine mostly stiff crystals without moments, the gap's dE/d ln V was on average 1.0 eV from the measured one and its dE/dP 7 meV per GPa, though a soft crystal's error per GPa can be many times that, and those tests say nothing of a magnet's slopes."}, "notes": ["The remaining notes are on the crystal's structure and ground state.", "In our tests on oxides of divalent Mn or Ni, the gap in r²SCAN with a U was mostly too narrow, by up to 1.8 eV.", "r²SCAN+U can choose the wrong magnetic order, or give one to a crystal that really has none."], "caution": "Some of these results are doubtful; see the notes after them.", "structure": {"cell": {"a": 6.778, "b": 7.702, "c": 11.708, "alpha": 106.85, "beta": 92.27, "gamma": 94.14}, "sites": [["Na", "2i", 0.1278, 0.3237, 0.3518], ["Ca", "2i", 0.2182, 0.7724, 0.9739], ["Mn", "2i", 0.3266, 0.9623, 0.2657], ["Mn", "2i", 0.3783, 0.1961, 0.5608], ["Mn", "2i", 0.437, 0.405, 0.8503], ["H", "2i", 0.0372, 0.0886, 0.4228], ["Si", "2i", 0.0752, 0.5455, 0.171], ["Si", "2i", 0.1447, 0.7339, 0.4422], ["Si", "2i", 0.1923, 0.0048, 0.7768], ["Si", "2i", 0.2856, 0.1969, 0.0505], ["Si", "2i", 0.3771, 0.6571, 0.6465], ["O", "2i", 0.0194, 0.0095, 0.292], ["O", "2i", 0.0608, 0.1799, 0.5076], ["O", "2i", 0.0732, 0.5843, 0.3165], ["O", "2i", 0.1213, 0.3252, 0.1269], ["O", "2i", 0.1408, 0.4562, 0.8876], ["O", "2i", 0.1641, 0.0753, 0.9222], ["O", "2i", 0.2118, 0.6135, 0.5302], ["O", "2i", 0.2523, 0.6788, 0.1475], ["O", "2i", 0.2613, 0.7939, 0.7576], ["O", "2i", 0.3188, 0.8827, 0.4356], ["O", "2i", 0.3394, 0.0449, 0.1114], ["O", "2i", 0.3644, 0.1253, 0.7348], ["O", "2i", 0.4192, 0.4728, 0.6774], ["O", "2i", 0.4306, 0.2324, 0.3843], ["O", "2i", 0.4677, 0.3262, 0.0291]], "relaxed_in": "r²SCAN+U (U = 1.7 eV on Mn)", "starting_structure": "a calculated one from the Materials Project"}, "values": {"gap_slope_with_pressure_meV_per_GPa": -1.6, "gap_slope_with_log_volume_eV": 0.17, "least_direct_gap_slope_with_log_volume_eV": 0.15, "log_moment_slope_with_log_volume": 0.05, "hydrostatic_bulk_modulus_GPa": 104}, "ground_state": {"method": "r²SCAN+U", "program": "dft", "energy_above_hull_meV_per_atom": 0, "band_gap_eV": 3.61, "magnetic_order": "antiferromagnetic"}, "notes_on_the_results": {"notes": ["With 2% less and more volume (steps of 0.02 in ln V), and the shape and atoms relaxed, in the same magnetic order, the pressure changes by +2.17 and −1.97 GPa, which is a bulk modulus of 104 GPa. Each 1% of volume changes a by 0.40%, b by 0.31% and c by 0.34%, and the angles too.", "The r²SCAN+U gap changes by −7 meV when squeezed and by 0 meV when stretched, so dE/d ln V is 0.17 eV and dE/dP is −1.6 meV per GPa. The two sides differ, so that slope is rough.", "The gap stays direct, so the least direct gap has nearly the same slope.", "The integral of the spin density's size, which is 0.57 μB per atom, changes by −0.10% when squeezed and by +0.09% when stretched, so d ln m/d ln V is 0.05.", "A slope of under 1 eV in the volume is within the method's error, so even its sign is unsure."]}, "run_times": {"this_property": ["r²SCAN+U relaxation in a fixed cell, 9 runs (104 atoms, 36 k-points, spin-polarised): from 4.3 min (4 steps) to 8.6 min (6 steps) on 16 vCPUs (Intel Xeon), summing to 58 min.", "r²SCAN+U single point with band energies, 3 runs (104 atoms, 36 k-points, bands at 41 k-points, spin-polarised): 3.7 to 5.0 min each on 16 vCPUs (Intel Xeon), summing to 14 min.", "Together these used 19 vCPU-hours."]}}